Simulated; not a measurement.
{"formula": "InGa2Sb3", "space_group": "Cc", "property": "point defect", "of": {"defect": "In on Ga's site", "site": ["Ga", "4a", 0.4995, 0.246, 0.9993]}, "method": {"name": "HSE06 supercell at one k-point, with the atoms held where r²SCAN+rVV10 left them after a search in PBEsol, and corrected for its size", "program": "VASP 6.6.1, with our DFT code for the band gap and the permittivities, and pydefect 0.10.1 for the correction", "known_error": "This sort of defect wasn't checked systematically, but donors' levels deeper than 0.1 eV were 0.3 eV from measured ones on average, and anion vacancies' 0.5 eV."}, "notes": ["Charges from +2 to −2 were calculated, in a supercell of 48 atoms whose images lie 11.7 Å apart. There, at one mean-value k-point, away from Γ, VASP relaxed 18 defect structures with PBEsol, and then, with r²SCAN+rVV10, the best at each charge that the defect held. A relaxation stops, often at its first step in the second functional, once it is predicted to gain under 4 meV more in the first or 8 meV in the second, and that gain is counted. One that runs out of steps may have up to 50 meV left. The size correction (after Kumagai and Oba) uses a static permittivity of 14.4 to 15.1 by axis, from our DFT code's perturbation theory with r²SCAN. That functional gives this crystal a direct gap of only 0.32 eV, so the permittivity is a rough one, from a coarse k-mesh that avoids the points of high symmetry. Of two sites it is on the one that is lowest at a charge of 0, by 0.03 eV in PBEsol. Its other charges were started only there, and on another site its levels may differ.", "An electron that might trap itself beside it wasn't sought. Only the nearest neighbours are listed, so longer bonds may be left out.", "The remaining notes are on the crystal's structure and ground state.", "The ground state's two gaps alone don't show whether spin–orbit coupling has inverted the bands.", "With spin–orbit coupling a gap in r²SCAN+rVV10 is usually too narrow, unless the bands are inverted, so it needn't be nearer the real one than the gap without."], "caution": "The crystal's structure or ground state is in some doubt; see the notes after the results.", "structure": {"cell": {"a": 7.64, "b": 13.249, "c": 7.629, "beta": 109.3}, "sites": [["In", "4a", 0, 0.0855, 0], ["Ga", "4a", 0.0002, 0.4168, -0.0002], ["Ga", "4a", 0.4995, 0.246, 0.9993], ["Sb", "4a", 0.3652, 0.4079, 0.1119], ["Sb", "4a", 0.3684, 0.2412, 0.6294], ["Sb", "4a", 0.3898, 0.0817, 0.1312]], "relaxed_in": "r²SCAN+rVV10", "starting_structure": "a calculated one from the Alexandria database"}, "values": {"host_band_gap_eV": 0.64, "stable_charges": [0], "transition_levels": []}, "ground_state": {"method": "r²SCAN+rVV10", "program": "our DFT code", "energy_above_hull_meV_per_atom": 7, "magnetic_order": "none"}, "notes_on_the_results": {"notes": ["VASP then ran HSE06 on one of the defect's structures and on the perfect cell, with the atoms held. Those are the states that were stable in r²SCAN or might become so, and the hybrid hasn't tested any other charge. The valence-band top is the perfect cell's highest level, moved by r²SCAN's step from its k-point to the true top, and the gap of 0.6 eV is HSE06's by our DFT code. These values leave out spin–orbit coupling, which narrows the ground state's gap by 0.22 eV.", "The defect is neutral at every Fermi level, with no level found in the gap. No positive state was found to be stable in the gap. No negative state was found to be stable in the gap.", "Counting from the valence-band top, the study from r²SCAN+rVV10's energies, in the same gap, has no level in the gap.", "At a charge of 0, it has 4 Sb at 2.78 to 2.81 Å, where Ga had 4 Sb at 2.65 Å.", "The remaining notes are on the crystal's structure and ground state.", "In r²SCAN+rVV10, a gap as narrow as this crystal's is often half the real one, or less."]}, "run_times": {"this_property": ["Our DFT code, r²SCAN single point, 2 runs (12 atoms): 6 s (3×3×3 k-mesh) and 38 s (5×5×5 k-mesh) on 4 vCPUs.", "Our DFT code, r²SCAN single point with band energies, 4 runs (12 atoms, 4×4×4 k-mesh): from 13 s (bands at 4 k-points) to 68 s (bands at 94 k-points) on 4 vCPUs, summing to 1.9 min.", "Our DFT code, HSE06 single point with band energies (12 atoms, 36 k-points, bands at 1 k-point): 3.6 min on 16 vCPUs (Intel Xeon).", "Our DFT code, r²SCAN DFPT permittivity and Born charges with their ground state (12 atoms, 3×3×3 k-mesh): 8.5 min on 4 vCPUs (AMD EPYC 9R45).", "Our DFT code, r²SCAN DFPT Γ-point phonons with their ground state (12 atoms, 3×3×3 k-mesh): 3.0 min on one H100 GPU.", "pydefect, finite-size charge corrections, 14 runs: 2 to 3 s each on 4 vCPUs (AMD EPYC), summing to 33 s.", "Its runs, timed or not, include those on the perfect crystal, and the semilocal search for the defect's structures."]}}